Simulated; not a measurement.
{"formula": "BaMgPt2Sn", "space_group": "I-4m2", "property": "band gap", "method": {"name": "HSE06, without phonons or spin–orbit coupling", "program": "dft", "known_error": "In our tests HSE06 closed several narrow gaps, of up to 0.3 eV, and an optical one of 0.75 eV. A zero can also be false where the real crystal has a lower symmetry."}, "structure": {"cell": {"a": 4.469, "c": 11.712}, "sites": [["Ba", "2a", 0, 0, 0], ["Mg", "2c", 0, 0.5, 0.25], ["Pt", "4e", 0, 0, 0.3827], ["Sn", "2d", 0, 0.5, 0.75]], "relaxed_in": "r²SCAN", "starting_structure": "a calculated one from the Alexandria database"}, "values": {"band_gap_eV": 0.0, "band_gap_with_spin_orbit_eV": null}, "ground_state": {"method": "r²SCAN", "program": "dft", "energy_above_hull_meV_per_atom": 95, "band_gap_eV": 0.0, "band_gap_with_spin_orbit_eV": 0.0, "magnetic_order": "none"}, "notes_on_the_results": {"notes": ["HSE06 with spin–orbit coupling wasn't run, since so plain a metal would have no gap with it either."]}, "run_times": {"this_property": ["HSE06 single point with band energies (5 atoms, 147 k-points, bands at 9 k-points): 21 s on 16 vCPUs (Intel Xeon)."]}}